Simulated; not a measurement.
{"material": "amorphous Al₇₇Zr₂₃ oxide", "nominal_atomic_percent": {"Al": 29.45, "O": 61.76, "Zr": 8.8}, "how_its_cells_were_made": "The learned potential PET-MAD-S 1.6 cooled 6 melts of about 102 atoms (starting temperature 3500 to 3900 K) at 76 to 86 K/ps, with its pressure corrected to DFT's, to 45% of their starting temperature, and then to 300 K in a few ps. VASP, in r²SCAN+rVV10 without spin, then relaxed each glass's atoms and volume at 0 K. Springs kept the hot anions from pairing. So fast a quench leaves more disorder than a real glass has, and the composition may really crystallise or unmix.", "cell": "Number 6 of 6. One cell's values scatter about the glass's.", "atoms_in_the_cell": {"Al": 30, "O": 63, "Zr": 9}, "structure": {"method": "A learned potential's quench, last relaxed in r²SCAN+rVV10 by our DFT code.", "cubic_cell_side_angstrom": 10.495, "positions_angstrom": {"Al": [[6.74, 8.81, 6.68], [6.51, 1.6, 6.51], [4.48, 7.33, 6.41], [8.39, 2.61, 1.62], [3.21, 4.61, 5.05], [5.99, 1.12, 1.38], [10.24, 3.26, 9.49], [1.35, 0.71, 8.01], [5.15, 2.44, 3.76], [4.5, 0.63, 8.85], [3.64, 1.83, 5.93], [4.75, 7.74, 9.16], [0.47, 6.0, 4.19], [1.39, 4.29, 1.51], [3.77, 9.37, 1.4], [7.26, 6.53, 0.84], [9.23, 2.28, 6.85], [2.76, 6.62, 0.18], [6.0, 4.59, 6.18], [1.84, 1.26, 0.19], [9.51, 10.11, 0.63], [10.22, 6.23, 10.19], [10.47, 7.53, 2.04], [0.72, 1.03, 5.34], [2.84, 1.75, 2.7], [7.02, 4.86, 3.35], [3.0, 7.35, 3.85], [0.22, 0.33, 2.74], [9.81, 3.71, 4.12], [2.01, 8.24, 6.95]], "O": [[6.06, 4.25, 7.9], [7.61, 2.02, 7.9], [9.76, 3.72, 7.85], [0.48, 7.45, 6.53], [8.42, 3.88, 2.95], [2.74, 0.27, 1.47], [6.5, 1.19, 3.23], [1.1, 9.4, 7.97], [1.04, 7.08, 0.5], [2.81, 0.67, 9.23], [6.46, 7.75, 10.35], [3.59, 8.15, 0.21], [3.21, 3.43, 6.61], [10.22, 0.81, 7.07], [5.87, 1.13, 9.92], [10.11, 10.34, 4.51], [10.45, 2.64, 5.35], [3.75, 5.81, 3.87], [0.28, 0.75, 0.89], [3.04, 8.07, 5.49], [8.05, 2.02, 5.52], [6.7, 2.72, 1.11], [0.55, 4.51, 3.04], [3.34, 3.0, 4.13], [9.04, 6.72, 0.89], [5.68, 2.94, 5.48], [4.3, 0.83, 4.48], [3.37, 7.68, 7.87], [2.01, 2.68, 1.35], [9.55, 6.95, 3.49], [10.1, 9.24, 2.06], [7.43, 9.17, 3.55], [8.34, 8.09, 6.15], [0.88, 1.98, 9.25], [5.09, 9.5, 9.02], [2.9, 5.18, 1.22], [9.71, 5.13, 5.24], [5.71, 8.1, 5.2], [5.82, 7.56, 7.6], [1.67, 5.41, 5.43], [1.39, 7.2, 3.17], [6.94, 6.45, 2.59], [4.53, 3.31, 9.79], [1.51, 1.09, 3.65], [9.28, 1.55, 2.77], [7.02, 5.43, 5.03], [8.77, 2.94, 10.38], [6.5, 5.01, 0.31], [4.45, 5.52, 6.33], [7.69, 9.59, 7.97], [7.88, 0.29, 0.82], [5.41, 9.96, 1.62], [4.48, 2.11, 1.99], [9.77, 6.6, 8.55], [9.26, 9.1, 9.77], [2.17, 0.91, 6.39], [1.85, 5.11, 8.33], [5.58, 4.03, 3.03], [6.61, 10.42, 5.73], [3.84, 8.64, 3.01], [0.31, 4.56, 0.08], [4.15, 6.03, 9.64], [4.85, 1.3, 7.26]], "Zr": [[4.79, 4.19, 1.13], [8.21, 0.47, 4.25], [9.63, 8.62, 7.8], [5.4, 9.72, 3.86], [3.79, 4.5, 8.25], [6.79, 3.07, 9.46], [6.99, 9.64, 9.84], [7.82, 7.34, 4.36], [0.33, 5.41, 7.04]]}}, "density": {"method": "The volume that VASP's r²SCAN+rVV10 gave after the learned potential's quench.", "known_error": "It was 4% from the measured density (root mean square) in 45 oxide glasses and dense films.", "g_per_cm3": 3.79}, "thermal_conductivity": {"method": "Calculated by the harmonic theory of Allen and Feldman, in r²SCAN+rVV10 without spin, by our plane-wave PAW DFT code. That relaxed the cell's atoms again at its volume, to 0.003 eV/Å, and found its force constants by perturbation theory, at 500 eV and Γ. They were interpolated to 4×4×4 wavevectors, with the long-ranged forces of the Born charges. A mode's diffusivity sums its couplings to the others by the heat flux, and we gave that sum's delta function a Gaussian's standard deviation of 1.4 meV, which is four spacings of the lower half of the modes. The modes have Bose–Einstein statistics, and the structure is frozen at every temperature. Anharmonicity, the long free paths of sound waves, any electrons' heat and a film's interfaces are left out.", "known_error": "It usually reads low, and it failed its check on films. For about 55 bulk oxide glasses at room temperature, it gave a median 0.8 of the measured value, and 0.65 to 1.1 for eight in ten. About a quarter of those were measured as diffusivities, which we multiplied by our own heat capacities. For 19 oxide and nitride films the median was 0.8 too, but that range was 0.5 to 1.6, and it predicted the changes between one laboratory's films no better than assuming none. In–Zn and In–Ga–Zn oxides read 0.45 to 0.75, and no oxide of Hf or Zr could be checked. Other temperatures are nearly unchecked, and the cold values can be much lower still, as Si₃N₄'s was at 100 K.", "at_300_k_w_per_m_k": 1.27, "along_x_y_and_z_at_300_k_w_per_m_k": [1.26, 1.14, 1.41], "by_temperature_w_per_m_k": {"100 K": 0.491, "150 K": 0.77, "200 K": 0.989, "250 K": 1.15, "300 K": 1.27, "400 K": 1.43, "500 K": 1.51, "600 K": 1.57}}, "dielectric_response": {"method": "Perturbation theory in r²SCAN+rVV10 by our DFT code, on a shifted 2×2×2 mesh, with the ions' part from the harmonic modes at Γ. One soft mode can dominate that part in a cell.", "known_error": "These weren't themselves checked against measurements. In 356 oxide cells both constants were a median 2% above those of a method in VASP, whose static constant erred by about 25% against measured oxides. That one was 1.6 to 1.8 times too high for five of nine films with much La or Zr, and only 0.4 to 0.6 of the four highest measured constants, those of Nb₂O₅, SrTa₂O₆, LaLuO₃ and a bismuth borate.", "electronic_dielectric_constant": 3.27, "static_dielectric_constant": 11.6, "mean_born_charges_e": {"Al": 2.84, "O": -2.02, "Zr": 4.66}}, "run_times": ["r²SCAN+rVV10 relaxation, perturbation theory with a field and Allen–Feldman sums in our DFT code (102 atoms): 277 s on 16 vCPUs (AMD EPYC)."]}